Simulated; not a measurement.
{"formula": "Li3Rh2Zn", "space_group": "Fddd", "property": "Bader charges", "method": {"name": "r²SCAN, with Bader's analysis of the density", "program": "our DFT code", "known_error": "In our tests on over 100 crystals, our DFT code's and VASP's mean charges of an element differed by 0.01 e in the median, and by about 0.3 e at most, in perchlorates, where our DFT code's match a calculation with all the electrons."}, "notes": ["A Bader charge is not an oxidation state: in a salt it's usually smaller, and in an alloy it also counts how the atoms share the space.", "Our own script averages the atoms' charges, and gives any maximum of the density on a bond between two like atoms of a non-metal or metalloid to those atoms.", "Electrons between the atoms, as in an electride, count as an atom's unless the density has a maximum there."], "values": {"mean_charges_e": {"Li": 0.84, "Rh": -1.2, "Zn": -0.13}, "mean_basin_volumes_Å3": {"Li": 3.4, "Rh": 26.6, "Zn": 16.8}}, "structure": {"origin_choice": 2, "cell": {"a": 5.565, "b": 7.049, "c": 16.305}, "sites": [["Li", "8a", 0.125, 0.125, 0.125], ["Li", "16g", 0.125, 0.125, 0.2946], ["Rh", "16g", 0.125, 0.125, 0.4647], ["Zn", "8b", 0.125, 0.125, 0.625]], "relaxed_in": "r²SCAN", "starting_structure": "a calculated one from the Alexandria database"}, "ground_state": {"method": "r²SCAN", "program": "our DFT code", "energy_above_hull_meV_per_atom": 27, "magnetic_order": "none"}, "run_times": {"this_property": ["Our DFT code, r²SCAN single point with Bader charges (12 atoms, 504 k-points): 43 s on 4 vCPUs (Intel Xeon)."]}}